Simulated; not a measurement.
{"film": "CuAl2", "face": "θ-CuAl₂(101)", "precursor": "Cu(P(CH3)3)Cp", "co_reactants": ["Al(N(CH3)2)3", "H2"], "abbreviations": {"CpH": "cyclopentadiene, C5H6", "Cp": "cyclopentadienyl, C5H5"}, "about": "A calculated cycle of thermal atomic layer deposition (ALD), in growth on one face of the film itself, so it says nothing of nucleation on another material. Its values are calculated, and use a measurement only where they say so. The precursor and the process may never have been tried, and volatility wasn't calculated. * marks an adsorbed species, (g) a gas and (s) a solid. Formulas show which atoms are joined, and no multiple bonds.", "caveat": "In rev-vdW-DF2's tests of this slab with Cl, CO and an adatom, a finer k-mesh than the energies' moved an energy of adsorption by up to 0.03 eV (2.5%), a wider cell (where the site was the same) by 0.01 eV (1.1%), and more held layers by 0.11 eV (10.4%), where the percentages are of those energies' mean size. By rev-vdW-DF2's static energies this ending would take up more Al even at the film's Al-poor limit, so a lone fragment here binds to a face that would probably be partly covered. The film is taken to be this form of the crystal, though it may grow in another, or be amorphous.", "series": ["Thermal ALD on θ-CuAl₂(101) with Al(N(CH3)2)3 and then H2, in which the metal's precursor changes", "Thermal ALD on θ-CuAl₂(101) from Cu(P(CH3)3)Cp, in which the co-reactant changes", "Thermal ALD from Cu(P(CH3)3)Cp and Al(N(CH3)2)3 and then H2, in which the film or its face changes"], "conditions": "Cu(P(CH3)3)Cp at 10 Pa for 2 s, then Al(N(CH3)2)3 at 100 Pa for 10 s, then H2 at 100 Pa for 10 s, each followed by 5 s in vacuum. Single Al(N(CH3)2)3 units are in equilibrium with larger molecules, which are taken to land as such units with no barrier.", "method": {"slab": "The slab was cut from the crystal at rev-vdW-DF2's lattice (a = 6.044, c = 4.870 Å), and is 6.3 Å thick, with its lowest 42% of atoms held and Al and Cu outermost. In rev-vdW-DF2 its surface energy is 20% above that of the lowest face that was tried, (001), at chemical potentials midway between those of the film's equilibria with its two neighbouring solids.", "dft": "Plane-wave PAW DFT in our DFT code. Each adsorbed fragment and each step was calculated alone on a slab about 11 to 14 Å wide. Learned potentials proposed poses and paths, and rev-vdW-DF2 gave the structures and the adsorbates' harmonic vibrations. r²SCAN+rVV10, optB88-vdW and RPBE are single points on those. optB88-vdW is close kin to rev-vdW-DF2, so their agreement shows little. RPBE has no dispersion, and can leave a molecule unbound on those structures, which acts as a false barrier to its landing, so its kinetics means little for bulky precursors.", "network": "The steps were listed by rule: the loss of each ligand, the scissions of small fragments, chosen transfers of H and of ligands, and the ways to volatile products. A step outside that list may be faster. A metal complex or silane that any of our cycles doses is taken only in the pose in which it lands, even where a step makes it on the face. Some have a form that is lower by 0.2 to about 2 eV, so such a step can be far too slow. A larger ligand breaks down only by the one or two routes that a rough search with the learned potential PET-MAD found easiest, and takes H in one order. That choice matters: for one Ru precursor, adding other cycles' carbon fragments cut the growth 7 to 600 times, and the precursor's own deposition thousands of times. The co-reactant by itself runs on all this cycle's steps, which depend on the precursor's ligands, so its own deposit, and whether growth counts as self-limited, can differ greatly between cycles on one face.", "rates": "Harmonic transition-state theory, on the adsorbates' own modes less a saddle's lowest, with those under 50 cm⁻¹ raised to that, and ideal gases with their full entropy. There's no tunnelling, and equivalent paths count once. Diffusion and a molecule's landing in its adsorbed state are assumed to have no barrier. An atom joins or leaves a solid, with no barrier, as a bare adatom. On a flat face a lone one usually lies well above the solid, so the last ligand may leave more easily at a real step or island. A metal atom can also do so with one of the face's O, as at a kink, and in a further run with one halogen. Either can give etching, which may or may not be real. Where DFT's layers of a compound film's own elements, or of Al or Zn, gather into islands, atoms also pass straight between those and the solids, which can speed etching as well as growth, though a step's values are a lone adatom's. Other atoms first have to leave theirs.", "simulation": "Our own mean-field rate equations, with 15 sites a nm² and nothing fitted to measurements, ran from the clean face for up to 100 cycles. Residues can go on building up for thousands, so even a growth that isn't marked as still changing may later fall, or stop. By-products never return, one with a metal, Si or B but no C or H leaves no faster than its vapour pressure in that functional allows (where it isn't also a reactant, and the calculated solids and 100 Pa of O2 can make it up; RPBE's is often many powers of ten above the others', and can give false etching), and the face keeps its structure. In a cycle, residues stay on top and block the face, and a solid that their chemical potentials favour is only noted. The precursor was also run by itself, on the steps that all its cycles on this face share, and once more with its metal's carbides, nitrides, oxides and phosphides free to grow and one atomic layer of the film within reach. Any carbon of its own can also become graphite, with no barrier, in a third such run, and in no other. In those three its own O, and its N except on a nitride, are crowded as its other fragments are. No other solid has a surface of its own, so the model can miss the growth of an oxide that ends a real window. The cycles ended sooner only where they repeated exactly, or were very slow to integrate. Any others are marked as still changing if their deposit varied by over 5% plus 0.005 atoms a nm² in the last 30, unless they swing. A swing's mean can depend on the time steps. The metal and each calculated compound of the film's two elements can grow, with no barrier to nucleation or to mixing, though a bare metal atom reaches a compound only through its pure solid, and one atomic layer of the earlier film can react in each cycle, or in the whole of a reactant's run by itself. Many windows rest on that depth. Bare foreign adatoms that are under 1e-20 a site name no solid, unless the face also holds islands of them, or bare carbon chains.", "crowding": "A fragment's binding weakens as in DFT's layers of it, or of one with the same two or more atoms other than H, and steeply beyond the densest, which a small cell can make too sharp for a large ligand. Any other, and NH3, is raised by the layer's spreading pressure times its van der Waals footprint, and if it's volatile by at most its binding. Any attraction in DFT's layers is left out, unless single atoms gather into islands. A gas with a calculated vapour pressure counts as volatile above 1e-4 Pa, a sharp switch that can itself start or stop the growth. Only this cycle's own layers lend their curves, so another cycle on this face may crowd the same fragment differently. A molecule that may lie on top of the layer takes almost no room, so one that evaporates slowly can pile up past a layer. A metal complex's saddle is raised as its reactants are, and any other by the mean of its two sides. There are no hydrogen bonds between unlike species, so NH3 and H2O are hindered too much. In 5678 of our rev-vdW-DF2 calculations of a fragment or a saddle in a layer of another, made after this rule was chosen, the mean rise was 0.52 eV, and 0.80 eV by this rule, whose mean error was 0.50 eV (77% of the rises' mean size). 40% of those layers were of O, CO, Cl or F, and 75% on pure metals. A full layer can jam, since a step's products need their whole size in it, which can give a false lack of growth. Growth can be very sensitive to those sizes: making one residue 7% smaller cut one cycle's a hundredfold, and giving fragments that differ only in H their own sizes, in place of one, moved some onsets by over 200 K, in several functionals alike. The model also assumes that H crowds only H, that bare metal atoms crowd only each other, that a co-reactant's own O, N, halogen, Si, B, Al or Zn species crowd only each other (but for O beside a halide or oxide precursor), and that all the rest crowd each other. In DFT's layers those groups do crowd each other. The assumption stands in for a real layer's defects and for reactions on top of it, so the groups' amounts can add up to more than a real face holds. One further run has a single group. Where a layer was calculated in two cells, and its lone fragment binds more strongly in the wider one than in the narrower, that gain is left out, as is any smaller repulsion."}, "checks_against_measurements": ["This model missed our pass mark against published processes (70% of each outcome right, and temperatures within 50 K, better than guessing their median and 75% in order). So did an earlier version, whose cases guided its changes. It ran at its own doses, on flat faces, and is fitted to no case, but wasn't built blind to any. Growth counted, self-limited or not, at any temperature that the paper tried, unless one foreign solid stayed favoured. The figures are rev-vdW-DF2's. Its new cases are too few for a pass. Of 6 processes that grew the metal, it grew it in 3, but all of those are just old cases with one more dose. In 6 that grew an oxide or a nitride, it grew no metal, but nothing else either. For 7 precursors, its temperatures of decomposition were a mean 219 K from the published ones (42% of the absolute temperature; +162 K with its sign), or 120 K (23%; +40 K) if their carbon can become graphite, against 85 K for guessing their median. Many of the published ones are only upper bounds, and one is disputed. On the old cases, which are no test of the changes, it grew the metal in 19 of the 24 that did (RPBE in 4, and rev-vdW-DF2 in 2 if every adsorbate crowds every other), and wrongly in 3 of the 11 that didn't. It was off by 78 K (16%; +58 K) in 18 lowest reported temperatures of growth, against 47 K for guessing, and by 267 K (50%; +255 K) in 8 of decomposition, or 126 K (24%; +37 K) with graphite, against 86 K. Temperatures outside 50 to 650 °C count as those ends, and without graphite 9 of the 15 precursors didn't decompose below 650 °C. Most of the processes that grew the metal burn the ligands of Ru, Rh or Ir, and none confirms the model's growth from a chloride, or of a silicide or an aluminide.", "The model also missed our pass mark on published processes for Co, Cu, Ni, Pt, W and four nitrides, with no silicide or aluminide among them. They were listed beforehand, but the model was then changed after runs on closely related cycles, and a few weren't calculated. In rev-vdW-DF2 it grew the metal in 13 of 15 that did (7 if every adsorbate crowds every other, and 4 in RPBE), though two of those were only a Cu precursor's own decomposition. The count stayed at 13 until more of nitrogen's steps were added, which made it 14, but that came after these results had been seen, so the gain is no test. It grew the metal in just 2 of 12 more that had been set aside as poorer tests. It grew a conducting nitride in 2 of 10 that did, and only from 450 °C. Of 28 that gave an oxide, another nitride or nothing, it wrongly grew the conductor in 11 (4 with that crowding), and nothing in 14. With O₂ or O₃ as the only co-reactant, all 12 processes of Co, Cu, Ni and W really gave oxides, but it gave the metal in 7. It was off by a mean 122 K (23% of the absolute temperature; +89 K with its sign) in 11 lowest reported temperatures of growth, most of all on the nitrides, against 79 K for guessing their median. In 11 temperatures of decomposition, many only bounds and none on Cu or Ni, it was off by 264 K (51%; +264 K), or 135 K (26%; +84 K) with graphite, against 66 K. Those figures count as 650 °C the 2 that didn't grow below that, and the 7 that didn't decompose (1 with graphite).", "Against the tabulated enthalpies of 26 whole reactions of 12 precursors (halides, carbonyls and RuO₄), for each molecule of precursor, the mean absolute error was 1.57 eV (47% of the mean size) in rev-vdW-DF2, 1.59 (47%) in r²SCAN+rVV10, 1.94 (57%) in optB88-vdW and 1.76 (52%) in RPBE. Every one was too far uphill in every method, so the methods' spread doesn't show this error. VASP repeated three of them in all but RPBE, and was a further 0.05 to 0.36 eV uphill (2% to 13% of the error). In rev-vdW-DF2, 93 differences between them of over 0.3 eV (5.1 on average) were 15% off, and 95% had the right sign. So rev-vdW-DF2 missed our pass mark (0.5 eV and 15%). For 3 that burn two precursors' ligands, the mean absolute error was 5.53 eV (8.9% of the mean size) in rev-vdW-DF2, 4.46 (7.1%) in r²SCAN+rVV10, 5.67 (9.1%) in optB88-vdW and 4.88 (7.8%) in RPBE. So rev-vdW-DF2 missed our pass mark (the same).", "Against 15 barriers of small molecules on Ru, Rh, Ir and NiAl, derived from measurements (three are those of functionals that match molecular beams, one of them RPBE), the mean absolute error was 0.41 eV (46% of the mean size) in rev-vdW-DF2, 0.50 (55%) in r²SCAN+rVV10, 0.35 (39%) in optB88-vdW and 0.16 (18%) in RPBE. On average rev-vdW-DF2 put the 7 from the gas 0.56 eV (77%) too low, the 5 splittings on the surface 0.29 eV (31%) too low and the 3 recombinations 0.28 eV (22%) too high. In rev-vdW-DF2, 29 differences between them of over 0.2 eV (0.87 on average) were 58% off, and 86% had the right sign. So rev-vdW-DF2 missed our pass mark (0.2 eV and 25%, with differences under 50% off and 85% right in sign). RPBE met it. Trends between faces are barely tested. No measured case had a halogen, a precursor or a large ligand, or was on Mo or a silicide.", "Against 9 binding energies of H, O and small molecules on Ru, Rh and Ir, derived from measurements, the mean absolute error was 0.33 eV (29% of the mean size) in rev-vdW-DF2, 0.49 (43%) in r²SCAN+rVV10, 0.33 (29%) in optB88-vdW and 0.29 (25%) in RPBE. In rev-vdW-DF2, all of them were too strong. RPBE's error is mostly that of NH₃ and two alkanes, which it binds too weakly or not at all. In rev-vdW-DF2, 7 differences between them of over 0.2 eV (0.61 on average) were 25% off, and 100% had the right sign. So rev-vdW-DF2 missed our pass mark (0.2 eV and 25%, with differences under 50% off and 85% right in sign). Trends between faces are barely tested. No measured case had a halogen, a precursor or a large ligand, or was on Mo or a compound."], "this_network": {"fragments": 91, "steps": {"with a saddle": 127, "with no saddle on their lowest proposed path": 2, "with an estimated top": 1}, "layers": 18}, "how_steps_are_given": "Each functional's list is the reaction energy and the barrier (electronic, in eV), and log10 of the rate constant per second at 200, 300 and 400 °C. All are for the bare face, and count from reactants that lie apart, so crowding changes them. A rate is the constant times each reactant's coverage, and a landing's is for one site at its dose's pressure. The bonds and the prefactor are rev-vdW-DF2's, and the prefactor goes with the electronic barrier at 300 °C. The lists of fastest steps rank only scissions, chosen transfers and desorption, and not additions or most other reverse steps, which may be faster.", "cycle": {"simulation": "rev-vdW-DF2's at 175 °C", "outcome": "self-limited growth, off the film's composition, with solid C favoured", "its last cycle's balance for each Cu atom, to two figures, without traces but with side reactions, which an endless supply of gas can make huge": "0.34 [Al(N(CH3)2)3]2(g) + Cu(P(CH3)3)Cp(g) + 0.14 H2(g) → Cu(s) + 0.66 Al(N(CH3)2)2Cp(g) + 0.34 CpH(g) + P(CH3)3(g) + 0.29 HN(CH3)2(g) + 0.36 CH3NCH2(g)", "route": "One closed route along that cycle's net flows, for one unit of Cu. Others run beside it, so its net reaction needn't be the balance. On balance this route takes up no H2.", "net": {"reaction": "1/4 [Al(N(CH3)2)3]2(g) + Cu(P(CH3)3)Cp(g) → Cu(s) + 1/2 Al(N(CH3)2)2Cp(g) + 1/2 CpH(g) + P(CH3)3(g) + 1/2 CH3NCH2(g)", "electronic energy, and free energy at 200, 300 and 400 °C with each gas at 1 bar, in eV": {"rev-vdW-DF2": [0.8, -0.24, -0.43, -0.61], "r²SCAN+rVV10": [0.94, -0.09, -0.29, -0.47], "optB88-vdW": [0.81, -0.23, -0.42, -0.61], "RPBE": [0.51, -0.53, -0.72, -0.91]}, "agreement": "The functionals agree on the sign at 300 °C, where they differ by up to 0.43 eV, or 92% of its mean size.", "by_other_methods": {"about": "Enthalpy at 298 K, partly from measurement. The gases and the solid's free atoms are in each method, in Gaussians, with rev-vdW-DF2's vibrations. The atoms condense by their elements' measured enthalpies of sublimation (CRC Handbook, 2000), and a compound forms from its elements in rev-vdW-DF2. It has no spin–orbit coupling, whose lowering of a heavy atom would put deposition further downhill. No rate or simulation uses it. Against the tabulated enthalpies of 12 reductions of gaseous halides and oxides by H₂, the mean absolute error was 0.46 eV (20% of the mean size) in ωB97M-V, 0.55 (23%) in ωB97M(2) and 0.35 (15%) in CCSD(T). So ωB97M-V missed our pass mark (0.5 eV and 15%). On the 26 reactions by which the slabs' methods were checked, the mean absolute error was 0.72 eV (21% of the mean size) in ωB97M-V, 0.85 (25%) in ωB97M(2) and 0.32 (9.4%) in CCSD(T). On the 3 that burn ligands, the mean absolute error was 1.68 eV (2.7% of the mean size) in ωB97M-V, 1.68 (2.7%) in ωB97M(2) and 0.32 (2.1%) in CCSD(T) (on the 1 that gave a value). No scored case had Rh or Ir.", "enthalpy_at_25_°C_eV": {"ωB97M-V": 0.89, "ωB97M(2)": 1.42}}}, "doses": [{"dose": "Cu(P(CH3)3)Cp", "sum": "Cu(P(CH3)3)Cp(g) + 1/2 N(CH3)2* → Cu(s) + 1/2 CpH(g) + P(CH3)3(g) + 1/2 (Cp)* + 1/2 CH3NCH2(g)", "steps": [{"step": "Cu(P(CH3)3)Cp(g) → Cu(P(CH3)3)(Cp)*", "rev-vdW-DF2": [-1.72, 0.0, 3.8, 3.7, 3.7], "r²SCAN+rVV10": [-1.92, 0.0, 3.8, 3.7, 3.7], "optB88-vdW": [-1.87, 0.0, 3.8, 3.7, 3.7], "RPBE": [-0.32, 0.0, 1.7, 1.3, 1.1]}, {"step": "Cu(P(CH3)3)(Cp)* → Cu(P(CH3)3)* + (Cp)*", "rev-vdW-DF2": [-0.94, 0.06, 11.7, 11.8, 11.9], "r²SCAN+rVV10": [-1.16, 0.03, 12.0, 12.1, 12.2], "optB88-vdW": [-0.83, 0.06, 11.7, 11.8, 11.9], "RPBE": [-0.85, 0.1, 11.3, 11.5, 11.6], "bonds_at_the_saddle": "Cu–C 2.54 Å", "log10_prefactor": 12.4}, {"step": "Cu(P(CH3)3)* → Cu* + P(CH3)3*", "rev-vdW-DF2": [0.28, 0.69, 5.2, 6.5, 7.3], "r²SCAN+rVV10": [0.28, 4.6, 6.0, 7.0], "optB88-vdW": [0.3, 0.7, 5.1, 6.4, 7.3], "RPBE": [0.29, 0.77, 4.3, 5.7, 6.7], "bonds_at_the_saddle": "Cu–P 2.63 Å", "log10_prefactor": 12.5}, {"step": "P(CH3)3* → P(CH3)3(g)", "rev-vdW-DF2": [1.22, 1.22, 4.3, 6.4, 7.8], "r²SCAN+rVV10": [1.46, 1.46, 1.7, 4.3, 6.0], "optB88-vdW": [1.22, 1.22, 4.4, 6.4, 7.8], "RPBE": [0.47, 0.47, 12.4, 13.0, 13.1], "log10_prefactor": 17.1}, {"step": "N(CH3)2* → CH3NCH2* + H*", "times": "1/2", "rev-vdW-DF2": [0.49, 1.55, -1.5, 1.1, 3.0], "r²SCAN+rVV10": [0.46, 1.64, -2.4, 0.3, 2.3], "optB88-vdW": [0.47, 1.54, -1.4, 1.2, 3.0], "RPBE": [0.62, 1.59, -1.9, 0.8, 2.7], "bonds_at_the_saddle": "C–H 1.85 Å", "log10_prefactor": 14.7}, {"step": "(Cp)* + H* → CpH*", "times": "1/2", "rev-vdW-DF2": [0.37, 0.92, 3.8, 5.4, 6.6], "r²SCAN+rVV10": [0.47, 1.13, 1.6, 3.6, 5.1], "optB88-vdW": [0.37, 0.94, 3.6, 5.3, 6.5], "RPBE": [0.43, 0.79, 5.2, 6.7, 7.7], "bonds_at_the_saddle": "C–H 1.49 Å", "log10_prefactor": 13.6}, {"step": "CpH* → CpH(g)", "times": "1/2", "rev-vdW-DF2": [0.69, 0.69, 11.2, 12.3, 13.1], "r²SCAN+rVV10": [0.94, 0.94, 8.5, 10.1, 11.2], "optB88-vdW": [0.69, 0.69, 11.2, 12.3, 13.1], "RPBE": [-0.35, 0.0, 13.0, 13.1, 13.1], "log10_prefactor": 18.4}, {"step": "CH3NCH2* → CH3NCH2(g)", "times": "1/2", "rev-vdW-DF2": [1.58, 1.58, 1.9, 4.7, 6.6], "r²SCAN+rVV10": [1.78, 1.78, -0.3, 2.9, 5.1], "optB88-vdW": [1.64, 1.64, 1.2, 4.1, 6.1], "RPBE": [0.69, 0.69, 11.4, 12.5, 13.1], "log10_prefactor": 18.6}, {"step": "Cu* → Cu(s)", "reaction_energy_eV": {"rev-vdW-DF2": 0.0, "r²SCAN+rVV10": 0.02, "optB88-vdW": -0.02, "RPBE": 0.13}}]}, {"dose": "Al(N(CH3)2)3", "sum": "1/4 [Al(N(CH3)2)3]2(g) + 1/2 (Cp)* → 1/2 Al(N(CH3)2)2Cp(g) + 1/2 N(CH3)2*", "steps": [{"step": "[Al(N(CH3)2)3]2(g) → 2 Al(N(CH3)2)3*", "times": "1/4", "rev-vdW-DF2": [-2.9, 0.0, 4.7, 4.6, 4.3], "r²SCAN+rVV10": [-3.29, 0.0, 4.7, 4.6, 4.5], "optB88-vdW": [-2.97, 0.0, 4.7, 4.6, 4.5], "RPBE": [-0.58, 0.0, -1.5, -3.8, -5.4]}, {"step": "Al(N(CH3)2)3* → Al(N(CH3)2)2* + N(CH3)2*", "times": "1/2", "rev-vdW-DF2": [-0.05, 0.47, 8.3, 9.1, 9.7], "r²SCAN+rVV10": [-0.18, 0.5, 8.0, 8.9, 9.5], "optB88-vdW": [0.11, 0.47, 8.2, 9.1, 9.7], "RPBE": [0.03, 0.38, 9.2, 9.9, 10.4], "bonds_at_the_saddle": "Al–N 3.08 Å", "log10_prefactor": 13.3}, {"step": "Al(N(CH3)2)2* + (Cp)* → Al(N(CH3)2)2(Cp)*", "times": "1/2", "rev-vdW-DF2": [-0.05, 0.27, 9.5, 10.0, 10.3], "r²SCAN+rVV10": [0.01, 0.36, 8.5, 9.1, 9.6], "optB88-vdW": [-0.16, 0.19, 10.2, 10.6, 10.9], "RPBE": [0.01, 0.27, 9.5, 10.0, 10.3], "bonds_at_the_saddle": "Al–C 3.31 Å", "log10_prefactor": 12.3}, {"step": "Al(N(CH3)2)2(Cp)* → Al(N(CH3)2)2Cp(g)", "times": "1/2", "rev-vdW-DF2": [2.35, 2.35, -3.5, 0.7, 3.6], "r²SCAN+rVV10": [2.67, 2.67, -6.9, -2.1, 1.2], "optB88-vdW": [2.41, 2.41, -4.1, 0.2, 3.2], "RPBE": [0.45, 0.45, 13.0, 13.1, 13.1], "log10_prefactor": 21.4}]}]}, "competing_reactions": {"fastest_steps_of_each_reactant_and_ligand": {"Cu(P(CH3)3)(Cp)*": [{"step": "Cu(P(CH3)3)(Cp)* → Cu(P(CH3)3)* + (Cp)*", "values": "as above"}, {"step": "Cu(P(CH3)3)(Cp)* → Cu(Cp)* + P(CH3)3*", "rev-vdW-DF2": [-0.75, 0.57, 7.0, 8.0, 8.7], "r²SCAN+rVV10": [-1.02, 0.66, 6.0, 7.2, 8.0], "optB88-vdW": [-0.61, 0.57, 7.0, 8.0, 8.8], "RPBE": [-0.57, 0.56, 7.0, 8.1, 8.8], "bonds_at_the_saddle": "Cu–P 2.92 Å", "log10_prefactor": 13.0}, {"step": "Cu(P(CH3)3)(Cp)* + H* → Cu(P(CH3)3)* + CpH*", "note": "Its top isn't a converged saddle, but is held where a learned potential's was.", "rev-vdW-DF2": [-0.58, 5.0, 6.4, 7.3], "r²SCAN+rVV10": [-0.69, 0.81, 4.4, 5.8, 6.9], "optB88-vdW": [-0.46, 0.73, 5.1, 6.5, 7.4], "RPBE": [-0.42, 0.69, 5.6, 6.9, 7.8], "log10_prefactor": 12.9}, {"step": "Cu(P(CH3)3)(Cp)* → Cu(P(CH3)3)Cp(g)", "rev-vdW-DF2": [1.72, 1.72, 0.1, 3.1, 5.2], "r²SCAN+rVV10": [1.92, 1.92, -2.0, 1.4, 3.8], "optB88-vdW": [1.87, 1.87, -1.5, 4.1], "RPBE": [0.32, 0.32, 13.0, 13.1, 13.1], "log10_prefactor": 18.3}], "Al(N(CH3)2)3*": [{"step": "Al(N(CH3)2)3* → Al(N(CH3)2)2* + N(CH3)2*", "values": "as above"}, {"step": "Al(N(CH3)2)3* → Al(N(CH3)2)3(g)", "rev-vdW-DF2": [2.4, 2.4, -5.8, -1.6, 1.4], "r²SCAN+rVV10": [2.7, 2.7, -9.1, -4.2, -0.9], "optB88-vdW": [2.5, 2.5, -7.0, -2.5, 0.6], "RPBE": [0.72, 0.72, 12.1, 13.1, 13.1], "log10_prefactor": 19.5}], "H2*": [{"step": "H2* → H2(g)", "rev-vdW-DF2": [0.04, 0.04, 11.5, 11.4, 11.4], "r²SCAN+rVV10": [0.04, 0.04, 11.6, 11.5, 11.4], "optB88-vdW": [0.06, 0.06, 11.4, 11.3, 11.3], "RPBE": [-0.01, 0.0, 12.1, 11.9, 11.7], "log10_prefactor": 11.8}, {"step": "H2* → 2 H*", "rev-vdW-DF2": [-0.45, 0.68, 3.5, 4.6, 5.3], "r²SCAN+rVV10": [-0.78, 0.42, 6.2, 6.8, 7.3], "optB88-vdW": [-0.41, 0.79, 2.3, 3.6, 4.5], "RPBE": [-0.34, 0.83, 2.0, 3.3, 4.3], "bonds_at_the_saddle": "H–H 1.23 Å", "log10_prefactor": 10.6}], "P(CH3)3*": [{"step": "P(CH3)3* → P(CH3)3(g)", "values": "as above"}, {"step": "P(CH3)3* → P(CH3)2* + CH3*", "rev-vdW-DF2": [-0.06, -6.0, -2.7, -0.4], "r²SCAN+rVV10": [-0.16, 1.9, -7.0, -3.6, -1.1], "optB88-vdW": [-0.1, 1.81, -6.0, -2.7, -0.4], "RPBE": [-0.01, 2.01, -8.1, -4.5, -1.9], "bonds_at_the_saddle": "P–C 2.46 Å", "log10_prefactor": 13.2}], "(Cp)*": [{"step": "(Cp)* → cyclo[CCHCHCHCH]* + H*", "rev-vdW-DF2": [0.3, 1.46, -0.9, 1.5, 3.3], "r²SCAN+rVV10": [0.29, 1.49, -1.3, 1.2, 3.0], "optB88-vdW": [0.26, 1.5, -1.4, 1.2, 3.0], "RPBE": [0.31, 1.38, -0.1, 2.2, 3.8], "bonds_at_the_saddle": "C–H 1.80 Å", "log10_prefactor": 14.4}], "N(CH3)2*": [{"step": "N(CH3)2* → CH3NCH2* + H*", "values": "as above"}]}, "the_precursor_alone": {"about": "One dose and purge of the precursor on the clean face at 400 °C, in rev-vdW-DF2's simulation.", "gases_given_off_less_taken_up_per_nm2": {"Cu(P(CH3)3)Cp(g)": -23, "P(CH3)3(g)": 23, "AlCp(g)": 10, "CpH(g)": 8.5, "H2(g)": 0.024}, "left_on_each_nm2": {"Cu*": 6.5, "cyclo[CCCHCHCH]*": 4.2, "C*": 0.089}, "one_of_its_routes": "Cu(P(CH3)3)Cp(g) → Cu(s) + 2/3 CpH(g) + P(CH3)3(g) + 1/3 cyclo[CCCHCHCH]*", "steps": [{"step": "Cu(P(CH3)3)Cp(g) → Cu(P(CH3)3)(Cp)*", "values": "as above"}, {"step": "Cu(P(CH3)3)(Cp)* → Cu(P(CH3)3)* + (Cp)*", "values": "as above"}, {"step": "Cu(P(CH3)3)* → Cu* + P(CH3)3*", "values": "as above"}, {"step": "(Cp)* → cyclo[CCHCHCHCH]* + H*", "times": "1/3", "values": "as above"}, {"step": "cyclo[CCHCHCHCH]* → cyclo[CCCHCHCH]* + H*", "times": "1/3", "rev-vdW-DF2": [0.25, 1.39, 0.0, 2.3, 4.0], "r²SCAN+rVV10": [0.05, 1.38, 0.2, 2.4, 4.0], "optB88-vdW": [0.28, 1.4, -0.1, 2.2, 3.8], "RPBE": [0.34, 1.38, 0.1, 2.4, 4.0], "bonds_at_the_saddle": "C–H 1.67 Å", "log10_prefactor": 14.6}, {"step": "(Cp)* + H* → CpH*", "times": "2/3", "values": "as above"}, {"step": "CpH* → CpH(g)", "times": "2/3", "values": "as above"}, {"step": "P(CH3)3* → P(CH3)3(g)", "values": "as above"}, {"step": "Cu* → Cu(s)", "values": "as above"}]}, "by_thermodynamics": {"about": "Each reactant's most favourable overall reaction by itself or with the film, whatever its rate, among the calculated solids and this network's gases, by rev-vdW-DF2's free energy at 300 °C.", "Cu(P(CH3)3)Cp": {"reaction": "38/3 CuAl2(s) + Cu(P(CH3)3)Cp(g) → 8/3 Al4C3(s) + 41/3 CuAl(s) + AlP(s) + 7 H2(g)", "electronic energy, and free energy at 200, 300 and 400 °C with each gas at 1 bar, in eV": {"rev-vdW-DF2": [-4.44, -8.19, -8.65, -9.12], "r²SCAN+rVV10": [-5.61, -9.37, -9.83, -10.3], "optB88-vdW": [-6.18, -9.93, -10.39, -10.86], "RPBE": [-0.82, -4.57, -5.03, -5.5]}, "agreement": "The functionals agree on the sign at 300 °C, where they differ by up to 5.36 eV, or 63% of its mean size."}, "Al(N(CH3)2)3": {"reaction": "20 CuAl2(s) + [Al(N(CH3)2)3]2(g) → 4 Al4C3(s) + 20 CuAl(s) + 6 AlN(s) + 18 H2(g)", "electronic energy, and free energy at 200, 300 and 400 °C with each gas at 1 bar, in eV": {"rev-vdW-DF2": [-13.67, -25.61, -27.24, -28.9], "r²SCAN+rVV10": [-15.95, -27.9, -29.53, -31.19], "optB88-vdW": [-16.88, -28.82, -30.45, -32.11], "RPBE": [-7.73, -19.67, -21.3, -22.96]}, "agreement": "The functionals agree on the sign at 300 °C, where they differ by up to 9.15 eV, or 34% of its mean size."}, "H2": "none"}, "decomposition_in_the_gas": {"method": "Single points in Gaussian bases in our DFT code, on PBE0-D3(BJ) structures, for the single steps that a search with the learned potential OrbMol-v2 found likeliest. Saddles have transition-state theory's rates, and bonds that break without one a ceiling, from rejoining at every collision. The rates are for 10 Pa of the vapour in 100 Pa of N2, and are forward ones alone, so less is lost where the products rejoin. Surfaces, chains and routes of several steps aren't counted, and can be far faster. Against 5 measured rates of silanes' and aluminium alkyls' eliminations at high pressure, the rates were off by a mean factor of 18.1 in ωB97M-V, 19.8 in PBE0-D3(BJ) and 86.0 in r²SCAN-D4. As free-energy barriers, in ωB97M-V, 8 differences between them of over 0.2 eV (0.68 on average) were 29% off, and 100% had the right sign. So ωB97M-V missed our pass mark (tenfold, with differences under 50% off and 85% right in sign). No transition metal's rate was checked, nor the slowing at low pressure. These rates aren't in the simulation.", "Cu(P(CH3)3)Cp": {"fastest_at_400_°C": "Cu(P(CH3)3)Cp → CuCp + P(CH3)3", "doubts": ["Some of these results are doubtful; see the notes after them."], "log10 of a ceiling on the calculated channels' forward rate per second at 200, 300 and 400 °C": {"ωB97M-V": [-5.2, -1.2, 1.6], "PBE0-D3(BJ)": [-7.0, -2.7, 0.3], "r²SCAN-D4": [-10.7, -5.7, -2.3], "ωB97M(2)": [-9.4, -4.7, -1.4], "CCSD(T)": [-8.1, -3.6, -0.4]}, "notes_on_the_results": {"doubts": ["ωB97M-V's energy of Cu(P(CH3)3)Cp → CuCp + P(CH3)3 is 26 kJ/mol below CCSD(T)'s 240 (both electronic), so the main value is unsure."]}}, "Al(N(CH3)2)3": {"fastest_at_400_°C": "Al(N(CH3)2)3 → AlH(N(CH3)2)2 + CH3NCH2", "doubts": ["These are the rates of the route through single Al(N(CH3)2)3 alone, and neither the vapour's rate nor a ceiling on it: at 300 °C it's mostly oligomers, which may decompose far faster by themselves.", "Some of these results are doubtful; see the notes after them."], "log10 of the calculated channels' forward rate per second at 200, 300 and 400 °C": {"ωB97M-V": [-10.5, -5.0, -1.2], "PBE0-D3(BJ)": [-9.6, -4.3, -0.5], "r²SCAN-D4": [-8.3, -3.2, 0.4], "ωB97M(2)": [-10.5, -5.0, -1.2], "CCSD(T)": [-10.8, -5.3, -1.4]}, "notes_on_the_results": {"doubts": ["The splitting of Al2(N(CH3)2)6 isn't counted as decomposition. In ωB97M-V, under 0.1% of the formula units in 10 Pa are single Al(N(CH3)2)3 at 100 °C, and 16.8% at 400 °C. The total lacks their reactions with each other, and the oligomers' own channels."]}}, "H2": {"fastest_at_400_°C": "H2 → 2 H", "log10 of a ceiling on the calculated channels' forward rate per second at 200, 300 and 400 °C": {"ωB97M-V": [-39.8, -31.6, -25.8], "PBE0-D3(BJ)": [-38.0, -30.1, -24.5], "r²SCAN-D4": [-39.4, -31.3, -25.6], "ωB97M(2)": [-39.8, -31.6, -25.8], "CCSD(T)": [-40.2, -31.9, -26.1]}}}}, "simulated_growth": {"about": "Simulated every 25 °C. Growth is the metal's atoms a nm² in the last cycle, and counts from 0.15. It's unlimited, as in chemical vapour deposition, if it's over 30 or if a dose of the precursor by itself still deposits over a quarter as much after 200 to 1,900 s of it, on the shared steps, which lack any traps or routes that this cycle's add. That deposit may then still be changing, by tenfold or more. What one reactant deposits otherwise is named at about that share, and etching is a net loss of the metal. Such rates assume an endless supply of gas. Self-limited growth needn't be saturated, since the cycle may clear the residues that stop a reactant by itself. A window is where growth is self-limited, the metal's share of the deposit is within 9 at.% of the film's, the precursor doesn't go on depositing with its residues, and no foreign solid is named. One is named only if it's favoured at the end of every dose (in unlimited growth, of the precursor's), among the elements and the incomplete set of compounds, nearly all binary, that were calculated. The face also has to hold over one atom a nm² of each of its foreign elements, even if only in whole ligands, so a solid may be favoured within a window too. Of several, the one that gains most for each of its atoms is named, though another may be more stable. Where the cycles swing, and no solid passes that test in all of them, one that passes it in over half of them is named. All four functionals put every checked deposition from a halide, a carbonyl or RuO4 too far uphill, by about half of its enthalpy's mean size, so a lack of growth, or etching, may be false even where they agree.", "doubt": "As the precursor lands, a ligand already lets go of much of its hold on the metal, so its binding includes that, and its first barriers aren't those of the whole molecule. Whether a search finds such a form is partly chance, and can make similar precursors' binding differ by over 2 eV. The precursor's carbon has no sink in the model's main runs, so any that stays shuts the face, and limits the growth by assumption. A lack of deposition by the precursor alone, or a window's upper end, is therefore no sign that it's stable. In the other limit, if its carbon can also become graphite with no barrier, which may be too easy, the precursor alone first goes on depositing at 350 °C in rev-vdW-DF2. Only bare C atoms and chains become graphite, so any other fragments can jam the face, and delay that by over 100 K. In rev-vdW-DF2 at 350 to 400 °C a dose converts or removes nearly all of the main solid in the one layer within reach, so with a deeper reach it might go on. Near or below the simulated amounts of Cu* and N(CH3)2*, DFT's layers rebuild the face or react, so their saturation is unsure, and a real face may go on reacting.", "rev-vdW-DF2": {"outcomes": {"50 to 75 °C": "no growth of CuAl2", "100 to 125 °C": "no growth of CuAl2, with solid C favoured", "150 to 200 °C": "self-limited growth, off the film's composition, with solid C favoured", "225 to 275 °C": "growth, off the film's composition, with solid C favoured; the co-reactant by itself, from the clean face, goes on depositing its own metal", "300 to 325 °C": "growth, off the film's composition; the co-reactant by itself, from the clean face, goes on depositing its own metal", "350 to 650 °C": "unlimited growth, off the film's composition, with solid C favoured; a dose converts or removes nearly all of the main solid within reach, so the amounts may depend on that assumed depth; the co-reactant by itself, from the clean face, goes on depositing its own metal"}, "°C": [100, 150, 200, 250, 300, 350, 400], "Cu in a cycle": [0.032, 0.37, 3.0, 7.7, 38, 40], "Al in a cycle": [0, 0, 0.063, 0.22, 0.041, 150, 3400], "Cu from the precursor alone, with no sink for its carbon": [0, 0.025, 0, 0, 0, 0, 0], "Cu from the precursor alone, if its residues can form solids, and its carbon graphite, with no barrier": [0, 0.025, 0, 0, 0, 0.17, 8.0], "atoms from Al(N(CH3)2)3 alone, in one dose after a long exposure of the clean face": [0, 0, 0.28, 3.8, 34, 400, 3700], "C left in broken ligands by its first dose": [0, 0.53, 9.9, 20, 21, 21, 21], "at_125_°C_where_the_cycles_give_no_growth": {"left_on_each_nm2": {"Cu*": 6.5, "N(CH3)2*": 4.2, "Al(N(CH3)2)3*": 1.7, "H*": 0.089}, "most_limiting_step": "H2* → 2 H*, in the dose and purge of H2. Its barrier on the bare face is 0.68 eV. Made ten times faster both ways, it raises the growth a few cycles later from 0.12 to 0.25, the most of 9 tried that pile up no residue. Over the last 20 of 200 more cycles the mean growth is 0.25 with that haste, and 0.12 without."}}, "r²SCAN+rVV10": {"°C": [100, 150, 200, 250, 300, 350, 400], "Cu in a cycle": [0.021, 0.99, 3.1, 37], "Al in a cycle": [0, 0, 0.079, 1900], "Cu from the precursor alone, with no sink for its carbon": [0, 0.025, 0, 0, 0, 0, 0], "Cu from the precursor alone, if its residues can form solids, and its carbon graphite, with no barrier": [0, 0.025, 0, 0, 0, 0, 0.54], "atoms from Al(N(CH3)2)3 alone, in one dose after a long exposure of the clean face": [0, 0, 0.059, 1.9, 270, 2300], "earlier_cycles_that_did_grow_where_the_last_doesn't,_if_ten_or_more": {"50 °C": 19}, "where_the_layer_swings_from_cycle_to_cycle_so_that_the_last_ones'_mean_is_given": "350 °C", "C left in broken ligands by its first dose": [0, 0.21, 6.7, 21, 21, 21, 21], "at_100_°C_where_the_cycles_give_no_growth": {"left_on_each_nm2": {"Cu*": 6.5, "N(CH3)2*": 4.3, "H*": 4.2, "Al(N(CH3)2)3*": 1.7}, "most_limiting_step": "(Cp)* + H* → CpH*, in the dose and purge of Cu(P(CH3)3)Cp. Its barrier on the bare face is 1.13 eV. Made ten times faster both ways, it raises the growth a few cycles later from 0.021 to 0.12, the most of 10 tried that pile up no residue. Over the last 20 of 200 more cycles the mean growth is 0.13 with that haste, and 0.021 without."}}, "optB88-vdW": {"outcomes": {"50 °C": "no growth of CuAl2", "75 to 125 °C": "no growth of CuAl2, with solid C favoured", "150 to 200 °C": "self-limited growth, off the film's composition, with solid C favoured", "225 to 350 °C": "growth, off the film's composition, with solid C favoured; the co-reactant by itself, from the clean face, goes on depositing its own metal", "375 °C": "growth, off the film's composition; the co-reactant by itself, from the clean face, goes on depositing its own metal", "400 to 650 °C": "unlimited growth, off the film's composition, with solid C favoured; a dose converts or removes nearly all of the main solid within reach, so the amounts may depend on that assumed depth; the co-reactant by itself, from the clean face, goes on depositing its own metal"}, "°C": [100, 150, 200, 250, 300, 350, 400], "Cu in a cycle": [0, 0.26, 0.69, 1.9, 4.0, 8.7, 39], "Al in a cycle": [0, 0, 0, 0, 0, 0], "Cu from the precursor alone, with no sink for its carbon": [0, 0.029, 0, 0, 0, 0, 0], "Cu from the precursor alone, if its residues can form solids, and its carbon graphite, with no barrier": [0, 0.029, 0, 0, 0.019, 0.89, 16], "atoms from Al(N(CH3)2)3 alone, in one dose after a long exposure of the clean face": [0, 0, 0.15], "still_changing_in_the_last_cycle": "200 °C", "C left in broken ligands by its first dose": [0, 0.12, 4.8, 18, 21, 21, 21], "at_125_°C_where_the_cycles_give_no_growth": {"left_on_each_nm2": {"Cu*": 6.5, "N(CH3)2*": 4.4, "Al(N(CH3)2)3*": 1.7}, "most_limiting_step": "N(CH3)2* → CH3NCH2* + H*, in the dose and purge of Al(N(CH3)2)3. Its barrier on the bare face is 1.54 eV. Made ten times faster both ways, it raises the growth a few cycles later from 0.039 to 0.24, the most of 9 tried that pile up no residue. Over the last 20 of 200 more cycles the mean growth is 0.24 with that haste, and 0.039 without."}}, "RPBE": {"outcomes": {"50 to 75 °C": "no growth of CuAl2", "100 to 225 °C": "no growth of CuAl2, with solid C favoured", "250 °C": "self-limited growth, off the film's composition, with solid C favoured", "275 to 400 °C": "self-limited growth, off the film's composition; a dose converts or removes nearly all of the main solid within reach, so the amounts may depend on that assumed depth", "425 °C": "growth, off the film's composition; a dose converts or removes nearly all of the main solid within reach, so the amounts may depend on that assumed depth; the co-reactant by itself, from the clean face, goes on depositing its own metal", "450 °C": "growth; a dose converts or removes nearly all of the main solid within reach, so the amounts may depend on that assumed depth; the co-reactant by itself, from the clean face, goes on depositing its own metal", "475 to 650 °C": "the cycles deposit an excess of the co-reactant's metal, off the film's composition; a dose converts or removes nearly all of the main solid within reach, so the amounts may depend on that assumed depth; the co-reactant by itself, from the clean face, goes on depositing its own metal"}, "°C": [100, 150, 200, 250, 300, 350, 400], "Cu in a cycle": [0.012, 0.018, 0.027, 1.5, 6.7, 7.5, 10], "Al in a cycle": [0, 0, 0, 0, 3.0, 3.6, 9.7], "Cu from the precursor alone, with no sink for its carbon": [0.0072, 0.022, 0, 0.0054, 0.017, 0.03, 0], "Cu from the precursor alone, if its residues can form solids, and its carbon graphite, with no barrier": [0.0072, 0.022, 0, 0.0054, 0.018, 0.072, 0.45], "atoms from Al(N(CH3)2)3 alone, in one dose after a long exposure of the clean face": [0, 0, 0, 0, 0, 0.063, 1.2], "still_changing_in_the_last_cycle": "75 and 200 to 225 °C", "earlier_cycles_that_did_grow_where_the_last_doesn't,_if_ten_or_more": {"100 °C": 43, "125 °C": 21, "150 °C": 10, "225 °C": 36}, "C left in broken ligands by its first dose": [0.014, 0.86, 3.9, 3.6, 3.1], "at_225_°C_where_the_cycles_give_no_growth": {"left_on_each_nm2": {"Cu*": 6.5, "cyclo[CCCHCHCH]*": 1.6}, "most_limiting_step": "N(CH3)2* → CH3NCH2* + H*, in the dose and purge of Al(N(CH3)2)3. Its barrier on the bare face is 1.59 eV. Made ten times faster both ways, it raises the growth a few cycles later from 0.062 to 2.7, the most of 15 tried that pile up no residue. Over the last 20 of 200 more cycles the mean growth is 2.7 with that haste, and 0.053 without."}}, "rev-vdW-DF2, if every adsorbate crowds every other": {"50 to 75 °C": "no growth of CuAl2", "100 to 425 °C": "no growth of CuAl2, with solid C favoured", "450 to 550 °C": "growth, off the film's composition, with solid C favoured; the co-reactant by itself, from the clean face, goes on depositing its own metal", "575 to 600 °C": "unlimited growth, with solid C favoured; a dose converts or removes nearly all of the main solid within reach, so the amounts may depend on that assumed depth; the co-reactant by itself, from the clean face, goes on depositing its own metal", "625 to 650 °C": "unlimited growth, off the film's composition, with solid C favoured; a dose converts or removes nearly all of the main solid within reach, so the amounts may depend on that assumed depth; the co-reactant by itself, from the clean face, goes on depositing its own metal"}}, "one_simulated_cycle": {"about": "Cycle 53 of rev-vdW-DF2's simulation at 175 °C, on each nm². Only the largest amounts are given.", "doses": [{"dose": "Cu(P(CH3)3)Cp", "gases_given_off_less_taken_up": {"P(CH3)3(g)": 1.6, "Cu(P(CH3)3)Cp(g)": -1.6, "CpH(g)": 0.42, "Al(N(CH3)2)2Cp(g)": 0.29, "CH3NCH2(g)": 0.12}, "left_after_its_purge": {"Cu*": 6.5, "N(CH3)2*": 2.8, "Al(N(CH3)2)3*": 1.2, "cyclo[CCCHCHCH]*": 0.42, "Cu(Cp)*": 0.33, "(Cp)*": 0.25}, "change_in_solids": {"Cu(s)": 1.3}}, {"dose": "Al(N(CH3)2)3", "gases_given_off_less_taken_up": {"[Al(N(CH3)2)3]2(g)": -0.53, "CH3NCH2(g)": 0.26, "HN(CH3)2(g)": 0.15, "H2(g)": 0.016, "Al(N(CH3)2)3(g)": 0.016, "CpH(g)": 0.0098}, "left_after_its_purge": {"Cu*": 6.5, "N(CH3)2*": 3.0, "Al(N(CH3)2)3*": 1.7, "cyclo[CCCHCHCH]*": 0.42}, "change_in_solids": {"Cu(s)": 0.33}}, {"dose": "H2", "gases_given_off_less_taken_up": {"HN(CH3)2(g)": 0.31, "H2(g)": -0.23, "CH3NCH2(g)": 0.2, "CpH(g)": 0.12, "Al(N(CH3)2)3(g)": 0.0099}, "left_after_its_purge": {"Cu*": 6.5, "N(CH3)2*": 2.5, "Al(N(CH3)2)3*": 1.7, "cyclo[CCCHCHCH]*": 0.3, "cyclo[CCHCHCHCH]*": 0.052}, "change_in_solids": {"Cu(s)": -0.022}}]}, "simulated_window_up_to_400_°C": {"rev-vdW-DF2": "none", "r²SCAN+rVV10": "none", "optB88-vdW": "none", "RPBE": "none", "agreement": "No functional has one.", "rev-vdW-DF2, if every adsorbate crowds every other": "none", "self-limited growth, without the window's other conditions": {"rev-vdW-DF2": "150 to 200 °C", "r²SCAN+rVV10": "125 to 250 °C", "optB88-vdW": "150 to 200 °C", "RPBE": "250 to 400 °C"}}}